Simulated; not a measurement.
{"formula": "CsK2Cu3As2", "space_group": "R-3m", "property": "relaxed structure and formation energy", "method": {"name": "r²SCAN+rVV10", "program": "dft"}, "notes": ["A learned potential took the relaxation's first steps, and DFT finished it. No distortion of lower symmetry was looked for, except any that an order of spins or orbitals brings, so the crystal may be unstable against one.", "The hull is built from a list of measured and predicted phases of these elements, in the same method. Most of those were relaxed by a learned potential and then loosely by DFT, which in a few left the potential's cell as it was.", "In our tests the cohesive energies of 22 transition metals missed by 0.4 eV per atom on average, and a compound carries its elements' errors in proportion.", "The formation energy is relative to bcc Cs, bcc K, fcc Cu and grey As.", "Our list of phases has no other structure of this formula, so none was compared.", "The gap in r²SCAN+rVV10 is typically 20 to 30% too narrow, by our tests."], "values": {"formation_energy_eV_per_atom": -0.396, "energy_above_hull_meV_per_atom": 0, "cohesive_energy_eV_per_atom": 3.04, "band_gap_eV": 1.2, "gap_is_direct": true, "least_direct_gap_eV": 1.2, "density_g_per_cm3": 4.53, "volume_Å3_per_atom": 25.26, "magnetic_order": "none", "dimensions_of_bonding": 3, "is_polar": false, "nearest_neighbours_Å": {"Cu–As": 2.33, "K–As": 3.35, "Cs–K": 3.72}, "neighbours": {"Cs": "6 K at 3.72 Å, 6 As at 3.82 Å and 6 Cu at 3.85 Å [CsAs₆ octahedron, angles 81 to 99°]", "K": "4 As (3 at 3.35 and 1 at 3.48 Å), 6 Cu at 3.44 Å, 1 K at 3.69 Å and 3 Cs at 3.72 Å", "Cu": "2 As at 2.33 Å (180° apart), 4 Cu at 2.90 Å, 4 K at 3.44 Å and 2 Cs at 3.85 Å", "As": "3 Cu at 2.33 Å, 4 K (3 at 3.35 and 1 at 3.48 Å) and 3 Cs at 3.82 Å"}, "lowest_mixture_of_other_formulas": [{"formula": "K3Cu3As2", "space_group": "R-3m", "share_of_atoms": 0.4, "formation_energy_eV_per_atom": -0.377, "structure_is_from": "the Materials Project"}, {"formula": "Cs5As4", "space_group": "C2/m", "share_of_atoms": 0.225, "formation_energy_eV_per_atom": -0.624, "structure_is_by_analogy": true}, {"formula": "K2CuAs", "space_group": "Cmcm", "share_of_atoms": 0.2, "formation_energy_eV_per_atom": -0.445, "structure_is_from": "the Materials Project"}, {"formula": "Cu", "share_of_atoms": 0.175}], "energy_above_that_mixture_meV_per_atom": -16}, "structure": {"cell": {"a": 5.798, "c": 20.827}, "sites": [["Cs", "3a", 0, 0, 0], ["K", "6c", 0, 0, 0.4115], ["Cu", "9d", 0.5, 0, 0.5], ["As", "6c", 0, 0, 0.2446]], "relaxed_in": "r²SCAN+rVV10", "before_relaxation": {"source": "a calculated one from the Open Quantum Materials Database", "space_group": "R-3m", "cell": {"a": 5.864, "c": 20.808}, "sites": [["Cs", "3a", 0, 0, 0], ["K", "6c", 0, 0, 0.4113], ["Cu", "9d", 0.5, 0, 0.5], ["As", "6c", 0, 0, 0.2457]]}}, "notes_on_the_results": {"notes": ["The relaxed crystal is itself among the listed phases, one from OQMD.", "No moments survive from a start with parallel spins.", "The band gap is direct, at the zone-boundary point k = (0, 0, 1.5). Here k is in the reciprocal axes of the conventional cell."], "on_the_method": {"known_error": "On compounds with a large volume per atom in our tests, it missed measured formation enthalpies by 0.06 eV per atom and volumes by 1.7% on average. Its competing phases and elements may have used any of our builds. Put on one zero, their energies agreed within 0.13 meV per atom in nine of ten, but about one magnetic run in fifty ended in another state."}}, "run_times": {"relaxation_and_ground_state": ["The learned potential PET-MAD, first guess at the structure, which DFT may not use (8 atoms): 16 s on 4 vCPUs (AMD EPYC).", "r²SCAN+rVV10 single point, 2 runs (8 atoms): 14 s (196 k-points) and 15 s (4×4×4 k-mesh, spin-polarised) on 4 vCPUs (Intel Xeon).", "r²SCAN+rVV10 relaxation (8 atoms, 4×4×4 k-mesh, 6 steps): 16 s on 4 vCPUs (Intel Xeon).", "r²SCAN+rVV10 single point with band energies, 2 runs (8 atoms, 4×4×4 k-mesh): 9 s (bands at 12 k-points) and 16 s (bands at 48 k-points) on 4 vCPUs (Intel Xeon).", "Together these used 5.7 vCPU-minutes."]}}